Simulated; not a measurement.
{"formula": "K3InNp2S6", "space_group": "C2/m", "property": "Bader charges", "method": {"name": "r²SCAN+rVV10, with Bader's analysis of the density", "program": "our DFT code", "known_error": "In our tests on over 100 crystals, our DFT code's and VASP's mean charges of an element differed by 0.01 e in the median, and by about 0.3 e at most, in perchlorates, where our DFT code's match a calculation with all the electrons."}, "notes": ["A Bader charge is not an oxidation state: in a salt it's usually smaller, and in an alloy it also counts how the atoms share the space.", "Our own script averages the atoms' charges, and gives any maximum of the density on a bond between two like atoms of a non-metal or metalloid to those atoms.", "The values leave out spin–orbit coupling.", "The remaining notes are on the crystal's structure and ground state.", "A partly filled 5f shell has several states in r²SCAN, and a calculation can end in one that is up to 0.1 eV per atom above the lowest, with another gap and another ranking of the magnetic orders.", "The ground state's moments on neptunium are the spins alone, without the orbital moments that spin–orbit coupling brings. The real moments on neptunium, and their order, may be quite different, or they may vanish.", "r²SCAN puts the filled 5f levels of neptunium too high and the empty ones too low, so the real gap may be much wider than r²SCAN's.", "With spin–orbit coupling a gap in r²SCAN+rVV10 is usually too narrow, so it needn't be nearer the real one than the gap without.", "r²SCAN+rVV10 can choose the wrong magnetic order, or give one to a crystal that really has none."], "caution": "The crystal's structure or ground state is in some doubt; see the notes after the results.", "structure": {"cell": {"a": 7.071, "b": 12.25, "c": 7.617, "beta": 108.06}, "sites": [["K", "2a", 0, 0, 0], ["K", "4g", 0, 0.3325, 0], ["In", "2d", 0, 0.5, 0.5], ["Np", "4h", 0, 0.1665, 0.5], ["S", "4i", 0.2481, 0, 0.7039], ["S", "8j", 0.2719, 0.1601, 0.2961]], "relaxed_in": "r²SCAN+rVV10", "starting_structure": "a calculated one from the Alexandria database"}, "values": {"mean_charges_e": {"K": 0.8, "In": 1.41, "Np": 1.89, "S": -1.27}, "mean_basin_volumes_Å3": {"K": 20.9, "In": 16.1, "Np": 21.3, "S": 32.0}}, "ground_state": {"method": "r²SCAN+rVV10", "program": "our DFT code", "energy_above_hull_meV_per_atom": 37, "magnetic_order": "ferromagnetic", "kind_of_order_is_decided_in_this_method": false}, "notes_on_the_results": {"notes": ["The remaining notes are on the crystal's structure and ground state.", "The magnetic order is undecided, since the lowest states are too close to rank with confidence."]}, "run_times": {"this_property": ["Our DFT code, r²SCAN+rVV10 single point with Bader charges (12 atoms, 192 k-points, spin-polarised): 66 s on 16 vCPUs (Intel Xeon)."]}}